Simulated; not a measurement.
{"formula": "PbSnTe2", "space_group": "R3m", "property": "point defect", "of": {"defect": "Te vacancy", "site": ["Te", "3a", 0, 0, 0.7713]}, "method": {"name": "r²SCAN+rVV10 supercell at one k-point, searched from several starting structures in PBEsol, corrected for its size, and set against HSE06's band edges", "program": "VASP 6.6.1, with our DFT code for the band edges and the permittivity, and pydefect 0.10.1 for the correction", "known_error": "Seven anion vacancies' levels were 0.6 eV from measured ones on average; formation energies were 0.5 eV off for Schottky and Frenkel pairs, nearly all in halides, and a like calculation of neutral oxygen vacancies was 0.8 eV off."}, "notes": ["The remaining notes are on the crystal's structure and ground state.", "Without spin–orbit coupling, the gap in r²SCAN+rVV10 of a compound of Pb, Bi or Po can be far wider than the real one, as it is in PbTe and Bi₂Te₃.", "With spin–orbit coupling a gap in r²SCAN+rVV10 is usually too narrow, so it needn't be nearer the real one than the gap without."], "caution": "Some of these results are doubtful; see the notes after them.", "structure": {"cell": {"a": 4.42, "c": 24.235}, "sites": [["Pb", "3a", 0, 0, 0], ["Sn", "3a", 0, 0, 0.172], ["Te", "3a", 0, 0, 0.5937], ["Te", "3a", 0, 0, 0.7713]], "relaxed_in": "r²SCAN+rVV10", "starting_structure": "a calculated one from the Alexandria database"}, "values": {"host_band_gap_eV": 0.53, "stable_charges": [2, 0], "further_charges_may_be_stable": true, "transition_levels": [{"charges": "+2/0", "above_valence_band_eV": 0.32, "below_conduction_band_eV": 0.21}], "formation_energy_with_fermi_level_at_valence_band_top_eV": {"+2": 1.01, "0": 1.65}, "formation_energy_with_fermi_level_in_mid_gap_eV": 1.54, "growth_for_these_energies": {"favours_the_defect": "most", "chemical_potentials_from_elements_at_0_K_eV": {"Te": -0.57}, "in_equilibrium_with": ["the phases into which the crystal would decompose, in its place", "elemental Sn", "solid SnTe from the Materials Project"]}, "opposite_growth": {"chemical_potentials_from_elements_at_0_K_eV": {"Te": -0.07}, "in_equilibrium_with": ["the phases into which the crystal would decompose, in its place", "solid SnTe from the Materials Project", "solid Sn₄Te₅ (structure by analogy)"], "adds_to_formation_energy_eV": 0.5}}, "ground_state": {"method": "r²SCAN+rVV10", "program": "our DFT code", "energy_above_hull_meV_per_atom": 58, "magnetic_order": "none"}, "notes_on_the_results": {"notes": ["Charges from +2 to 0 were calculated, in a supercell of 48 atoms whose images lie 12.2 Å apart. There, at one mean-value k-point, away from Γ, VASP relaxed eight defect structures with PBEsol, and then, with r²SCAN+rVV10, the best at each charge that the defect held. A relaxation stops, often at its first step in the second functional, once it is predicted to gain under 4 meV more in the first or 8 meV in the second, and that gain is counted. One that runs out of steps may have up to 50 meV left. The size correction (after Kumagai and Oba) uses a static permittivity of 37 to 45 by axis. Of two sites it is on the one that is lowest at a charge of +2, by 0.04 eV in PBEsol. Its other charges were started only there, and on another site its levels may differ.", "Aligned by the mean electrostatic potential, HSE06's valence-band top lies 0.09 eV below r²SCAN+rVV10's, and its conduction-band bottom 0.10 eV above r²SCAN+rVV10's, whose gap is 0.34 eV with the supercell's settings. Spin–orbit coupling is left out, and may narrow that gap by up to about 1 eV. Unless it is said below, a deep level stays put while those edges move, so its depth changes by that edge's shift.", "The level (+2/0) is where those two charges cross, but the charge +1 may be stable between them, since not every starting structure settled in the search for a distortion that traps its electron. The charge of 0 may not be stable at all, since the state at a charge of +1 may lie lower.", "At a charge of +2, its 3 nearest Sn (at first 3.03 Å away) move about 0.1 Å outwards, and its 3 nearest Pb (at first 3.60 Å away) move about 0.05 Å outwards. At a charge of 0, its 3 nearest Sn (at first 3.03 Å away) move about 0.15 Å outwards, and its 3 nearest Pb (at first 3.60 Å away) move about 0.1 Å outwards.", "These energies put the crystal 58 meV per atom above its competing phases of other formulas, so it is taken as level with them, which narrows the chemical potentials' range or fixes them.", "No run was made at a negative charge, since the search stops where PBEsol shows no level of the defect's own for more electrons, so such a state isn't ruled out. Not every starting structure settled in the search for a distortion that traps an electron at a charge of +2, so a lower state at a charge of +1 may have been missed.", "These further numbers aren't settled. With a calculated band mass of 0.24 free-electron masses, a hydrogen-like model would bind the electron at a charge of +1 by under 0.01 eV.", "A separate search, for the crystal's doping limits, found this defect lower, with a formation energy at the valence-band top of 2.10 eV at a charge of −2, though perhaps on another site. So a stable charge or a level may be missing or wrong here.", "No growth is in equilibrium with so unstable a crystal. Its own atoms' chemical potentials are on average 0.06 eV higher than those that are used, and one element's may be many times that, which would shift the formation energies, but not the levels.", "The remaining notes are on the crystal's structure and ground state.", "Another structure of this formula, one from the Materials Project in space group R-3m, lies 53 meV per atom below the crystal."]}, "run_times": {"this_property": ["Our DFT code, r²SCAN single point, 2 runs (4 atoms): 5 s (75 k-points) and 8 s (338 k-points) on 4 vCPUs (AMD EPYC).", "Our DFT code, r²SCAN single point with band energies, 5 runs (4 atoms, 196 k-points): from 5 s (bands at 4 k-points) to 13 s (bands at 99 k-points) on 4 vCPUs (AMD EPYC), summing to 41 s.", "Our DFT code, HSE06 single point with band energies (4 atoms, 108 k-points, bands at 9 k-points): 86 s on 16 vCPUs (AMD EPYC).", "Our DFT code, r²SCAN DFPT Γ-point phonons, permittivity and Born charges with their ground state (4 atoms, 196 k-points, 784-point k-mesh for the density and further k-points of its own for the field's response): 44 s on 16 vCPUs (AMD EPYC).", "pydefect, finite-size charge corrections, 6 runs: 2 to 3 s each on 4 vCPUs (AMD EPYC), summing to 13 s.", "Its runs, timed or not, include those on the perfect crystal, and any on an element, but not those behind its hull of competing phases."]}}